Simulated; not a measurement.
{"title": "A matched pair for the selective deposition of SiO₂: Si(OH)(OtBu)₃, with SiMe₃(NMe₂) as the inhibitor, on Ru(0001) and on SiO₂", "precursor": "Si(OH)(OtBu)₃ [tris(tert-butoxy)(hydroxy)silane]", "inhibitor": "SiMe₃(NMe₂) [(dimethylamino)trimethylsilane]", "co-reactant": "H₂O [water]", "series": ["Selective deposition: Si(OH)(OtBu)₃ [tris(tert-butoxy)(hydroxy)silane], after SiMe₃(NMe₂) [(dimethylamino)trimethylsilane], on two surfaces. The first is each member in turn, and the second is amorphous SiO₂ with 4.1 OH per nm²", "Selective deposition: each precursor, after SiMe₃(NMe₂) [(dimethylamino)trimethylsilane], on two surfaces. The first is bare Ru(0001), and the second is amorphous SiO₂ with 4.1 OH per nm²"], "method": "Plane-wave PAW DFT, on periodic slabs. Learned potentials quenched any glass and proposed the poses and paths, and r²SCAN+rVV10 refined the lowest, so it gives the structures, bond lengths and charges. The other functionals' energies are single points on those structures, with hybrids only where the slab has a gap. A lower pose or path may exist, and only a few sorts of first reaction were searched. On a layer those were up to three sorts at what is left of the surface, and one attack on the inhibitor.", "known_errors": "Such calculations failed our test of whether they predict a measured selectivity. A kinetic rule, which we fixed beforehand, turned their energies into a call of growth on one surface, on the other, or with no selectivity. It was right for 22 of 50 published cases (44%), where always saying “no selectivity” is right for 25. Of the 25 selective cases it got 6 and had 3 backwards, and it called 9 of the other 25 selective. Where all the functionals agreed it was right for 19 of 38. On 24 further cases it got 11, as does that same guess. This tests the slabs, the energies and that rule together, and says nothing of any one energy's accuracy. The simpler comparisons of rates that are given here weren't tested themselves, and neither they nor the methods' agreement should be read as a forecast of whether or where a film grows. Each surface is one small, ideal patch, which is taken to stay as it is. A rate is that of the most reactive site that was found, however scarce, so a face with few such sites can seem as reactive as one with many. Steps, grain boundaries, dirt, later reactions, the precursor's decomposition in the gas and the growth of nuclei are left out, so a ratio of first steps' rates isn't a film's selectivity. This method's transition states missed our check against measurements: r²SCAN+rVV10 put 18 of 19, mostly of small molecules on silicon and metals, lower against the gas than experiments do, and was off by 0.38 eV on average (76% of their mean size, or 3.7 decades in a rate at 250 °C), and rev-vdW-DF2 by 0.30 eV (59%). A second check judged r²SCAN+rVV10's mean errors by pass marks that we fixed beforehand. Its measurements are mostly of small molecules, and its desorptions mostly of weakly bound ones, near 200 K. The 55 free-energy barriers to desorption from metals were 22% off, mostly too high, which passes, but is no better than guessing one value for all (rev-vdW-DF2 was 30% off, mostly too low, and misses). Without Au and Ag r²SCAN+rVV10's error is 32%, which would miss. The 31 on bare oxides and graphite were 18% off, which passes (rev-vdW-DF2 was 29% off, and misses). The 20 prefactors of desorption were 1.5 decades off, mostly too high, which only just passes, but is no better than guessing one value for all. The 16 free-energy barriers to a first reaction on metals were 26% off, mostly too low, which misses (rev-vdW-DF2 was 26% off, mostly too low, and misses). The 14 free-energy barriers to a layer's decomposition on metals were 51% off, mostly too high, which misses, and is no better than guessing one value for all (rev-vdW-DF2 was 50% off, and misses). The worst was four times too high, in a perfect layer that left its fragments no free site, and 3 more layers gave no value. The 10 chances that a precursor reacts at a collision were 4.2 decades off, too high in 8, which misses, and is no better than guessing one value for all (rev-vdW-DF2 was 4.0 decades off, too high in 8, and misses). About half of those references are our estimates from the dose that saturates a face, whereas the calculation is for its best site. The 12 chances that H₂ or CH₄ reacts at a collision with a metal were 1.6 decades off, too high in 12, which passes (rev-vdW-DF2 was 1.0 decades off, too high in 10, and passes). The 43 full layers' densities were 27% off, which misses. On metals the outcome was right for 42 of 43 molecules that react on heating, and 18 of 27 that leave whole, which misses. Another 5 of its slowest cases hadn't ended. No rate was checked for a precursor of Mo, Ru or Hf, on a native oxide, or for any precursor on a layer. The SiO₂ slab isn't in its lowest form. The values here count from the slab as it was prepared, unless they say otherwise.", "definitions": "Energies are electronic ones, in eV, with no zero-point term. A binding energy, a top and a reaction energy count from the surface and the molecule apart, and are negative where they lie lower. A reaction's top is its highest saddle, or what stands in for one, and its products may lie higher still. Its barrier is that top above the whole molecule's bound state, as it's given. No barrier was searched between that state and the gas or a path's start, so the desorption barrier is taken as the binding's size. A reaction's values are those of the site where its path was followed, and its product may lie lower at another. A table of the fastest reaction's rates takes each method's own fastest at each temperature. But on a layer each reaction's way in from the gas was followed too, and gives the top where it's the harder step. A layer's loss counts from the intact layer, with any co-reactant apart. It's that of one of the better-held molecules, so a weaker one may go sooner, and the last ones later. A method that has no value for it is given r²SCAN+rVV10's in the fates. Those and the uptakes are a freshly dosed layer's, before any co-reactant. A star marks what is bound to the surface, and ·H a molecule or ligand that has taken up a hydrogen.", "rates": {"about": "Rates are by transition-state theory, from each named method's energies on r²SCAN+rVV10's structures, with a value for each temperature. The spread is the range of the methods' logarithms. rev-vdW-DF2 and optB88-vdW are close kin, so their agreement shows little. Gases are ideal, with their translation, rigid rotation, symmetry number and spin. Calculated vibrations are r²SCAN+rVV10's harmonic ones, of the whole molecule and of the surface's light atoms that it engages. A small imaginary one counts as real, and any under 50 cm⁻¹ is raised to that. Estimated vibrations come from a rule of ours, which turns a gas's rigid motions into soft vibrations and is fitted to calculated ones, so their prefactors are only typical ones. On 919 calculated states, most of them outside that fit, it misses the free energy's thermal part by 12% on average (about 13-fold in a rate at 280 °C), and by far more with bulky ligands, so it's shifted to match a like calculated state where there is one. For a bulky precursor that is bonded or reacting on an insulator's layer, that shift instead comes from fits of ours to how tightly its structure is held, made on about 4,000 calculated states. With each face left out in turn, they miss those states' thermal part by 5% on average (about threefold in a rate at 250 °C). They're less sure in the most crowded states, and at a top that is no saddle. On a conductor's layer the same fits are used, and are less sure, since they were made on insulators. They're corrected there by half of their mean miss on the clean face, for that precursor or else for others. Every site is taken to cover 0.2 nm², to match the calculated one, to ignore its neighbours and to trap each molecule that strikes it while it's empty. Desorption follows from that by detailed balance. “At once” marks a constant over kT/h, about 10¹³ s⁻¹, where this theory fails and no spread is given. A reaction's rate is how fast an unreacted site is converted for good, if that were its only reaction. A product can fall back until its by-product leaves, or until a further step uses it up, which is assumed to take a second. Only the time that a site spends unreacted is counted, so a rate can exceed that step's. A layer's group that leaves as a molecule counts as lost only once it's in the gas. An H atom that splits off an arriving molecule on a metal is assumed not to return. The rate includes the wait for a molecule, so it can't exceed the collisions, and methods that all reach that limit may still differ on the barrier. Tunnelling, other conformers and a weakly bound molecule's free gliding are left out, so the spread isn't the whole error. These are single steps on an ideal face, and not rates of growth.", "celsius": [150, 250, 350], "pressures_Pa": {"precursor": 10, "inhibitor": 100, "co-reactant": 100}}, "surfaces": {"Ru(0001)": {"is": "bare Ru(0001)", "work_function_eV": {"r²SCAN+rVV10": 5.15}}, "SiO₂": {"is": "amorphous SiO₂ with 4.1 OH per nm²", "note": "This is one patch of 1.5 nm² of one glass, whose sites differ from each other and from other patches'. It has strained small rings, and hollows about 5 Å deep.", "slab's_band_edges_from_the_vacuum_eV": {"r²SCAN+rVV10": {"highest_filled": -8.15, "lowest_empty": -1.93}, "HSE06-D3(BJ)": {"highest_filled": -9.09, "lowest_empty": -1.75}}}}, "precursor_on_the_clean_surfaces": {"Ru(0001)": {"doubts": ["Some of these results are doubtful; see the notes after them."], "whole_molecule": {"held_by": "1 bond between its O and the face's Ru", "shortest_distances_Å": {"its O to the face's Ru": 2.21}, "bader_charge_of_the_bound_molecule_e": -0.07, "binding_energy_eV": {"r²SCAN+rVV10": -1.77, "rev-vdW-DF2": -1.39, "optB88-vdW": -1.7, "spread": "0.38 eV (21%)"}, "vibrations": "calculated", "desorption": {"log10_prefactor_per_second_at_250_C": 18.3, "log10_rate_constant_per_second": {"r²SCAN+rVV10": [-2.4, 1.6, 4.3], "rev-vdW-DF2": [2.1, 5.3, 7.3], "optB88-vdW": [-1.5, 2.3, 4.8], "spread": [4.5, 3.7, 3.0]}}}, "fastest_reaction_by_r²SCAN+rVV10_at_250_C": {"equation": "Si(OH)(OtBu)₃ → C₁₂H₂₇O₄Si* + H*, by O–H scission", "doubts": ["Some of these results are doubtful; see the notes after them."], "sort": "scission of its O–H bond", "lengths_at_its_top_Å": {"O–H, parting": 1.31}, "bader_charge_of_the_gas's_atoms_at_its_end_e": -0.95, "barrier_eV": {"r²SCAN+rVV10": 0.45, "rev-vdW-DF2": 0.53, "optB88-vdW": 0.61, "spread": "0.16 eV (36%)"}, "top_eV": {"r²SCAN+rVV10": -1.32, "rev-vdW-DF2": -0.86, "optB88-vdW": -1.09, "spread": "0.46 eV (35%)"}, "vibrations": "calculated and estimated", "log10_prefactor_per_second_at_250_C": 12.1, "notes_on_the_results": {"doubts": ["On its path the molecule comes near its periodic image, so the values include that contact.", "Its reaction energy is that of a lower form of the product, to which no way was calculated."]}}, "log10_rate_of_the_fastest_reaction_per_site_per_second": {"r²SCAN+rVV10": [4.2, 4.2, 4.1], "rev-vdW-DF2": [4.2, 4.2, 4.1], "optB88-vdW": [4.2, 4.2, 4.1], "spread": [0.0, 0.0, 0.0]}, "other_reactions": [{"equation": "Si(OH)(OtBu)₃ → Si(OH)(OtBu)₂* + OtBu*", "doubts": ["Some of these results are doubtful; see the notes after them."], "notes_on_the_results": {"doubts": ["On its path the molecule comes near its periodic image, so the values include that contact.", "Its reaction energy is that of a lower form of the product, to which no way was calculated."]}}, {"equation": "Si(OH)(OtBu)₃ → Si(OtBu)₃* + OH*", "doubts": ["Some of these results are doubtful; see the notes after them."], "notes_on_the_results": {"doubts": ["At 250 °C its product mostly falls back.", "Another proposed path, which might be lower, came to nothing in DFT.", "On its path the molecule comes near its periodic image, so the values include that contact.", "Its reaction energy is that of a lower form of the product, to which no way was calculated."]}}], "notes_on_the_results": {"doubts": ["The bound molecule comes within 2.6 Å of its periodic image, so its energy includes that contact."]}}, "SiO₂": {"cell": "1.45 nm², 101 atoms before the gas, 1×1 k-points and 540 eV", "whole_molecule": {"held_by": "2 hydrogen bonds between its O and the face's H", "shortest_distances_Å": {"its O to the face's H": 1.61}, "bader_charge_of_the_bound_molecule_e": 0.08, "binding_energy_eV": {"r²SCAN+rVV10": -1.54, "rev-vdW-DF2": -1.44, "optB88-vdW": -1.87, "HSE06-D3(BJ)": -1.63, "ωB97M-V": -1.57, "spread": "0.43 eV (28%)"}, "vibrations": "calculated", "desorption": {"log10_prefactor_per_second_at_250_C": 19.8, "log10_rate_constant_per_second": {"r²SCAN+rVV10": [2.5, 5.8, 8.0], "rev-vdW-DF2": [3.6, 6.7, 8.8], "optB88-vdW": [-1.4, 2.7, 5.4], "HSE06-D3(BJ)": [1.4, 4.9, 7.3], "ωB97M-V": [2.2, 5.6, 7.8], "spread": [5.0, 4.0, 3.4]}}}, "fastest_reaction_by_r²SCAN+rVV10_at_250_C": {"equation": "Si(OH)(OtBu)₃ → C₁₂H₂₇O₄Si* + H*, by O–H scission, opening one of the face's Si–O bonds", "doubts": ["Some of these results are doubtful; see the notes after them."], "sort": "scission of its O–H bond", "lengths_at_its_top_Å": {"O–H, parting": 1.16, "O–Si, parting": 1.85, "H–O, forming": 1.24, "O–Si, forming": 1.78}, "bader_charge_of_the_gas's_atoms_at_its_end_e": -0.14, "barrier_eV": {"r²SCAN+rVV10": 1.27, "rev-vdW-DF2": 1.26, "optB88-vdW": 1.32, "HSE06-D3(BJ)": 1.3, "ωB97M-V": 1.3, "spread": "0.06 eV (5%)"}, "top_eV": {"r²SCAN+rVV10": -0.26, "rev-vdW-DF2": -0.18, "optB88-vdW": -0.54, "HSE06-D3(BJ)": -0.33, "ωB97M-V": -0.26, "spread": "0.36 eV (138%)"}, "reaction_energy_eV": {"r²SCAN+rVV10": -1.61, "rev-vdW-DF2": -1.4, "optB88-vdW": -1.84, "HSE06-D3(BJ)": -1.61, "ωB97M-V": -1.69, "spread": "0.44 eV (27%)"}, "vibrations": "calculated", "log10_prefactor_per_second_at_250_C": 12.6, "notes_on_the_results": {"doubts": ["By r²SCAN+rVV10 at 250 °C its product mostly falls back, so its rate rests on the assumed further step, and would be higher if that is quicker.", "Its reaction energy is that of a lower form of the product, to which no way was calculated."]}}, "log10_rate_of_the_fastest_reaction_per_site_per_second": {"r²SCAN+rVV10": [-1.6, -2.0, -2.8], "rev-vdW-DF2": [-1.9, -3.7, -3.6], "optB88-vdW": [-2.2, -1.2, -0.5], "HSE06-D3(BJ)": [-2.0, -2.0, -2.6], "ωB97M-V": [-1.9, -1.3, -2.9], "spread": [0.6, 2.5, 3.1]}, "other_reactions": [{"equation": "O–H* + Si(OH)(OtBu)₃ → O–Si(OH)(OtBu)₂* + tBuOH", "r²SCAN+rVV10": {"reaction_energy_with_the_by_product_in_the_gas_eV": -1.13}}, {"equation": "OH* + Si(OH)(OtBu)₃ → C₁₂H₂₇O₄Si* + H₂O", "r²SCAN+rVV10": {"reaction_energy_with_the_by_product_in_the_gas_eV": -0.79, "the_same_with_the_product_settled_to_a_lower_form_which_the_rates_do_not_use_eV": -0.9}}, {"equation": "O–H* + Si(OH)(OtBu)₃ → O–Si(OtBu)₃* + H₂O", "r²SCAN+rVV10": {"top_eV": 0.05, "reaction_energy_with_the_by_product_in_the_gas_eV": -1.06}}]}}, "inhibitor_on_the_clean_surfaces": {"Ru(0001)": {"whole_molecule": {"held_by": "1 bond between its N and the face's Ru", "shortest_distances_Å": {"its N to the face's Ru": 2.35}, "its_most_stretched_bond": "Si–N, by 5%", "bader_charge_of_the_bound_molecule_e": 0.03, "binding_energy_eV": {"r²SCAN+rVV10": -1.45, "rev-vdW-DF2": -1.1, "optB88-vdW": -1.15, "spread": "0.35 eV (24%)"}, "vibrations": "calculated", "desorption": {"log10_prefactor_per_second_at_250_C": 18.7, "log10_rate_constant_per_second": {"r²SCAN+rVV10": [1.7, 5.0, 7.2], "rev-vdW-DF2": [5.9, 8.4, 10.0], "optB88-vdW": [5.3, 7.9, 9.6], "spread": [4.2, 3.4, 2.8]}}}, "fastest_reaction_by_r²SCAN+rVV10_at_250_C": {"equation": "SiMe₃(NMe₂) → C₅H₁₄NSi* + H*, by C–H scission", "doubts": ["Some of these results are doubtful; see the notes after them."], "sort": "scission of one of its C–H bonds", "lengths_at_its_top_Å": {"C–H, parting": 1.45}, "bader_charge_of_the_gas's_atoms_at_its_end_e": -0.6, "barrier_eV": {"r²SCAN+rVV10": 0.3, "rev-vdW-DF2": 0.34, "optB88-vdW": 0.47, "spread": "0.17 eV (57%)"}, "top_eV": {"r²SCAN+rVV10": -1.16, "rev-vdW-DF2": -0.77, "optB88-vdW": -0.69, "spread": "0.47 eV (41%)"}, "vibrations": "calculated", "log10_prefactor_per_second_at_250_C": 12.0, "notes_on_the_results": {"doubts": ["Its reaction energy is that of a lower form of the product, to which no way was calculated."]}}, "log10_rate_of_the_fastest_reaction_per_site_per_second": {"r²SCAN+rVV10": [5.4, 5.3, 5.3], "rev-vdW-DF2": [5.4, 5.3, 5.1], "optB88-vdW": [5.4, 5.2, 4.7], "spread": [0.0, 0.1, 0.6]}, "other_reactions": [{"equation": "SiMe₃(NMe₂) → SiMe₃* + NMe₂*", "doubts": ["Some of these results are doubtful; see the notes after them."], "notes_on_the_results": {"doubts": ["No path was found.", "On its path the molecule comes near its periodic image, so the values include that contact.", "Its reaction energy is that of a lower form of the product, to which no way was calculated."]}}]}, "SiO₂": {"cell": "1.45 nm², 101 atoms before the gas, 1×1 k-points and 540 eV", "whole_molecule": {"held_by": "1 hydrogen bond between its N and the face's H", "shortest_distances_Å": {"its N to the face's H": 1.61}, "its_most_stretched_bond": "Si–N, by 3%", "bader_charge_of_the_bound_molecule_e": 0.12, "binding_energy_eV": {"r²SCAN+rVV10": -1.08, "rev-vdW-DF2": -1.06, "optB88-vdW": -1.3, "HSE06-D3(BJ)": -1.18, "ωB97M-V": -1.06, "spread": "0.24 eV (22%)"}, "vibrations": "calculated", "desorption": {"log10_prefactor_per_second_at_250_C": 18.4, "log10_rate_constant_per_second": {"r²SCAN+rVV10": [6.5, 8.8, 10.3], "rev-vdW-DF2": [6.8, 9.0, 10.5], "optB88-vdW": [4.0, 6.7, 8.6], "HSE06-D3(BJ)": [5.4, 7.9, 9.6], "ωB97M-V": [6.9, 9.1, 10.6], "spread": [2.9, 2.4, 2.0]}}}, "fastest_reaction_by_r²SCAN+rVV10_at_250_C": {"equation": "O–H* + SiMe₃(NMe₂) → O–SiMe₃* + HNMe₂", "doubts": ["Some of these results are doubtful; see the notes after them."], "sort": "exchange of its NMe₂ with the face's O–H", "lengths_at_its_top_Å": {"O–H, parting": 2.16, "H–N, forming": 1.02, "Si–O, forming": 1.93}, "barrier_eV": {"r²SCAN+rVV10": 0.45, "rev-vdW-DF2": 0.48, "optB88-vdW": 0.43, "HSE06-D3(BJ)": 0.54, "ωB97M-V": 0.38, "spread": "0.16 eV (36%)"}, "top_eV": {"r²SCAN+rVV10": -0.64, "rev-vdW-DF2": -0.59, "optB88-vdW": -0.87, "HSE06-D3(BJ)": -0.64, "ωB97M-V": -0.68, "spread": "0.28 eV (44%)"}, "reaction_energy_with_the_by_product_in_the_gas_eV": {"r²SCAN+rVV10": -0.99, "rev-vdW-DF2": -0.92, "optB88-vdW": -1.02, "HSE06-D3(BJ)": -1.01, "ωB97M-V": -1.0, "spread": "0.10 eV (10%)"}, "desorption_barrier_of_the_by_product_eV": {"r²SCAN+rVV10": 0.51, "rev-vdW-DF2": 0.47, "optB88-vdW": 0.66, "HSE06-D3(BJ)": 0.54, "ωB97M-V": 0.54, "spread": "0.19 eV (37%)"}, "vibrations": "calculated", "log10_prefactor_per_second_at_250_C": 12.1, "notes_on_the_results": {"doubts": ["An approximate top stands in for its transition state, so its rate is rough.", "Its top is a saddle that a separate search of ours found, and wasn't converged again here."]}}, "log10_rate_of_the_fastest_reaction_per_site_per_second": {"r²SCAN+rVV10": [4.4, 3.3, 2.6], "rev-vdW-DF2": [3.8, 2.8, 2.2], "optB88-vdW": [5.2, 5.1, 4.4], "HSE06-D3(BJ)": [4.1, 3.3, 2.6], "ωB97M-V": [4.8, 3.7, 2.9], "spread": [1.4, 2.3, 2.2]}}}, "inhibitor_layers": {"Ru(0001)": {"form": "a layer of SiC₅H₁₄N from SiMe₃(NMe₂), held by C–Ru and N–Ru bonds (SiMe₃(NMe₂) → SiC₅H₁₄N* + ½ H₂)", "molecules_in_the_cell": 3, "molecules_per_nm2": 1.9, "height_Å": 5.4, "bonds_to_the_face": {"C–Ru": {"for_each_molecule": 3.0, "mean_Å": 2.33}, "N–Ru": {"for_each_molecule": 1.0, "mean_Å": 2.34}}, "share_of_the_face_hidden_from_above": 0.8, "widest_opening_from_above_Å": 1.8, "widest_opening_with_one_missing_Å": 7.6, "energy_of_adding_the_first_eV": {"r²SCAN+rVV10": -1.65, "rev-vdW-DF2": -1.35, "optB88-vdW": -1.29, "spread": "0.36 eV (22%)"}, "loss_by_heat": {"equation": "C₅H₁₄NSi* → CH₂* + C₄H₁₂NSi*", "doubts": ["Only the scission of one of each molecule's Si–C bonds was searched. Its other bonds may part far sooner.", "Some of these results are doubtful; see the notes after them."], "top_eV": {"r²SCAN+rVV10": 0.25, "rev-vdW-DF2": 0.23, "optB88-vdW": 0.3, "spread": "0.07 eV (28%)"}, "vibrations": "calculated and estimated", "log10_rate_of_crossing_its_top_per_molecule_per_second": {"r²SCAN+rVV10": [10.1, 10.6, 11.0], "rev-vdW-DF2": [10.3, 10.8, 11.1], "optB88-vdW": [9.4, 10.1, 10.5], "spread": [0.9, 0.7, 0.6]}, "notes_on_the_results": {"doubts": ["By r²SCAN+rVV10 at 250 °C its product mostly falls back, so its rate of crossing is an upper limit on its decomposing by this path.", "Another proposed path, which might be lower, came to nothing in DFT.", "In C₅H₁₄NSi* → CH₂* + C₄H₁₂NSi* nothing was followed to the gas. Its products were reached by no joined path, and may still lie far above their lowest places. So the molecule may decompose nearly as fast as it crosses that top.", "Its reaction energy is that of a lower form of the product, to which no way was calculated."]}}, "loss_by_H₂O": {"equation": "C₅H₁₄NSi* + H₂O → SiMe₃(NMe₂) + OH*", "doubts": ["Some of these results are doubtful; see the notes after them."], "top_eV": {"r²SCAN+rVV10": 0.43, "rev-vdW-DF2": 0.57, "optB88-vdW": 0.48, "spread": "0.14 eV (33%)"}, "reaction_energy_with_the_by_product_in_the_gas_eV": {"r²SCAN+rVV10": 0.86, "rev-vdW-DF2": 0.68, "optB88-vdW": 0.64, "spread": "0.22 eV (26%)"}, "the_same_with_the_product_settled_to_a_lower_form_which_the_rates_do_not_use_eV": {"r²SCAN+rVV10": 0.73, "rev-vdW-DF2": 0.61, "optB88-vdW": 0.6, "spread": "0.13 eV (18%)"}, "vibrations": "calculated", "log10_rate_per_molecule_per_second": {"r²SCAN+rVV10": [-1.7, -0.8, -0.2], "rev-vdW-DF2": [-3.2, -2.1, -1.3], "optB88-vdW": [-2.2, -1.3, -0.6], "spread": [1.5, 1.3, 1.1]}, "notes_on_the_results": {"doubts": ["The layer is crowded, in that its weakest molecule gains 0.4 eV less than a lone one in r²SCAN+rVV10. Any one molecule's loss can relieve that, so a fast loss may only thin the layer."]}}}, "SiO₂": {"form": "a layer of SiC₃H₉ from SiMe₃(NMe₂), held by Si–O bonds, in place of some of the face's H (SiMe₃(NMe₂) + H* → SiC₃H₉* + C₂H₇N)", "molecules_in_the_cell": 4, "molecules_per_nm2": 2.8, "height_Å": 3.1, "bonds_to_the_face": {"Si–O": {"for_each_molecule": 1.0, "mean_Å": 1.67}}, "share_of_the_face_hidden_from_above": 0.79, "widest_opening_from_above_Å": 3.2, "widest_opening_with_one_missing_Å": 5.1, "face's_protons_left_in_the_cell": {"O–H": 2}, "energy_of_adding_the_first_eV": {"r²SCAN+rVV10": -1.06, "rev-vdW-DF2": -0.97, "optB88-vdW": -1.11, "HSE06-D3(BJ)": -1.12, "ωB97M-V": -1.06, "spread": "0.15 eV (14%)"}, "loss_by_heat": {"equation": "C₃H₉OSi* + H* → C₃H₁₀OSi", "doubts": ["Some of these results are doubtful; see the notes after them."], "top_eV": {"r²SCAN+rVV10": 1.49, "rev-vdW-DF2": 1.39, "optB88-vdW": 1.46, "HSE06-D3(BJ)": 1.59, "ωB97M-V": 1.52, "spread": "0.20 eV (13%)"}, "reaction_energy_with_the_by_product_in_the_gas_eV": {"r²SCAN+rVV10": 2.16, "rev-vdW-DF2": 1.95, "optB88-vdW": 2.21, "HSE06-D3(BJ)": 2.31, "ωB97M-V": 2.17, "spread": "0.36 eV (17%)"}, "vibrations": "calculated and estimated", "log10_rate_per_molecule_per_second": {"r²SCAN+rVV10": [-5.6, -1.4, 1.1], "rev-vdW-DF2": [-3.7, -0.4, 1.9], "optB88-vdW": [-6.0, -1.5, 1.2], "HSE06-D3(BJ)": [-7.2, -2.5, 0.2], "ωB97M-V": [-5.7, -1.7, 0.8], "spread": [3.5, 2.1, 1.7]}, "notes_on_the_results": {"doubts": ["Its top has no imaginary vibration among the atoms that were moved, so it's very flat, or needs more of the face to move.", "A path with a saddle 0.28 eV lower was passed over, for its poorer product or its other stages.", "The step C₃H₉OSi* + H* → C₃H₁₀OSi uses up a cell's 2 remaining acidic H, so by itself it can take at most 2 of its 4 molecules, and only thins the layer.", "The layer is crowded, in that its weakest molecule gains 0.4 eV less than a lone one in r²SCAN+rVV10. Any one molecule's loss can relieve that, so a fast loss may only thin the layer."]}}, "loss_by_H₂O": {"equation": "C₃H₉Si* + H₂O → C₃H₁₀OSi + H*", "doubts": ["Some of these results are doubtful; see the notes after them."], "top_eV": {"rev-vdW-DF2": 1.15, "HSE06-D3(BJ)": 1.27, "ωB97M-V": 1.22}, "reaction_energy_with_the_by_product_in_the_gas_eV": {"rev-vdW-DF2": 0.29, "optB88-vdW": 0.51, "HSE06-D3(BJ)": 0.46, "ωB97M-V": 0.45}, "vibrations": "calculated", "log10_rate_per_molecule_per_second": {"rev-vdW-DF2": [-12.5, -9.8], "HSE06-D3(BJ)": [-14.0, -11.0, -9.0], "ωB97M-V": [-13.4, -10.5, -8.6]}, "notes_on_the_results": {"doubts": ["The layer is crowded, in that its weakest molecule gains 0.4 eV less than a lone one in r²SCAN+rVV10. Any one molecule's loss can relieve that, so a fast loss may only thin the layer."]}}}}, "precursor_on_a_full_layer": {"SiO₂": {"note": "These take the layer as given, though r²SCAN+rVV10 doesn't show it to stay at 350 °C.", "cell": "1.45 nm², with 149 atoms in the slab and its layer, 1×1 k-points and a cutoff of 540 eV", "not_searched": ["The clean face's reaction O–H* + Si(OH)(OtBu)₃ → O–Si(OtBu)₃* + H₂O wasn't searched here.", "The clean face's reaction O–H* + Si(OH)(OtBu)₃ → O–Si(OH)(OtBu)₂* + tBuOH wasn't searched here."], "whole_molecule": {"held_by": "no bond or hydrogen bond, going by distances", "shortest_distances_Å": {"its H to an inhibitor's C": 2.5}, "height_of_its_Si_above_the_undisturbed_layer's_highest_heavy_atom_Å": 2.0, "bader_charge_of_the_bound_molecule_e": -0.01, "binding_energy_eV": {"r²SCAN+rVV10": -0.74, "rev-vdW-DF2": -0.68, "optB88-vdW": -1.04, "HSE06-D3(BJ)": -0.8, "ωB97M-V": -0.83, "spread": "0.36 eV (49%)"}, "vibrations": "estimated", "desorption": {"log10_rate_constant_per_second": {"r²SCAN+rVV10": [12.2, "at once", "at once"], "rev-vdW-DF2": [12.9, "at once", "at once"], "optB88-vdW": [8.5, 10.7, 12.1], "HSE06-D3(BJ)": [11.4, 13.0, "at once"], "ωB97M-V": [11.1, 12.7, "at once"], "spread": [4.4, null, null]}}}, "fastest_reaction_by_r²SCAN+rVV10_at_250_C": {"equation": "OH* + Si(OH)(OtBu)₃ → C₁₂H₂₇O₄Si* + H₂O", "sort": "condensation of its O–H with the face's O–H group", "lengths_at_its_top_Å": {"O–H, parting": 1.47, "Si–O, parting": 1.78, "H–O, forming": 1.04, "Si–O, forming": 2.02}, "reaction_energy_with_the_by_product_in_the_gas_eV": {"r²SCAN+rVV10": 1.9, "rev-vdW-DF2": 2.2, "optB88-vdW": 1.62, "HSE06-D3(BJ)": 1.92, "ωB97M-V": 1.45, "spread": "0.75 eV (39%)"}, "vibrations": "estimated", "log10_prefactor_per_second_at_250_C": 10.7, "notes_on_the_results": {"doubts": ["In the learned potential its products didn't keep the equation's bonds while they lay together on the surface, so only their energy apart is given."]}}, "log10_rate_of_the_fastest_reaction_per_site_per_second": {"r²SCAN+rVV10": [-30.3, -25.5, -22.2], "rev-vdW-DF2": [-33.6, -28.1, -24.4], "optB88-vdW": [-27.3, -23.1, -20.2], "HSE06-D3(BJ)": [-31.7, -26.6, -23.1], "ωB97M-V": [-27.1, -22.9, -20.0], "spread": [6.5, 5.2, 4.4]}, "other_reactions": [{"equation": "Si(OH)(OtBu)₃ → C₁₂H₂₇O₄Si* + H*, by O–H scission, and then H₂O leaves to the gas", "doubts": ["Its way in between the inhibitors wasn't followed all the way from the gas, and may have a higher point.", "Some of these results are doubtful; see the notes after them."], "r²SCAN+rVV10": {"reaction_energy_with_the_by_product_in_the_gas_eV": 2.13}, "notes_on_the_results": {"doubts": ["Its saddle wasn't followed down to the reactants and the products."]}}]}}, "precursor_on_a_layer_with_one_molecule_missing": {"Ru(0001)": {"note": "These take the layer as given, though r²SCAN+rVV10 doesn't show it to stay at 150 or 250 or 350 °C.", "cell": "1.57 nm², with 142 atoms in the slab and its layer, 2×2 k-points and a cutoff of 540 eV", "not_searched": ["No further reaction was searched, since in the learned potential the precursor reacts freely with the face itself."], "whole_molecule": {"held_by": "no bond or hydrogen bond, going by distances", "shortest_distances_Å": {"its O to the face's Ru": 2.83}, "height_of_its_Si_above_the_undisturbed_layer's_highest_heavy_atom_Å": -0.2, "bader_charge_of_the_bound_molecule_e": -0.14, "binding_energy_eV": {"r²SCAN+rVV10": -1.33, "rev-vdW-DF2": -1.05, "optB88-vdW": -1.48, "spread": "0.43 eV (32%)"}, "vibrations": "estimated", "desorption": {"log10_prefactor_per_second_at_250_C": 19.7, "log10_rate_constant_per_second": {"r²SCAN+rVV10": [5.1, 7.9, 9.8], "rev-vdW-DF2": [8.4, 10.6, 12.0], "optB88-vdW": [3.4, 6.5, 8.6], "spread": [5.0, 4.1, 3.4]}}}, "fastest_reaction_by_r²SCAN+rVV10_at_250_C": {"equation": "Si(OH)(OtBu)₃ → C₁₂H₂₇O₄Si* + H*, by O–H scission", "doubts": ["Some of these results are doubtful; see the notes after them."], "sort": "scission of its O–H bond", "lengths_at_its_top_Å": {"O–H, parting": 1.35}, "barrier_eV": {"r²SCAN+rVV10": 0.49, "rev-vdW-DF2": 0.53, "optB88-vdW": 0.57, "spread": "0.08 eV (16%)"}, "top_eV": {"r²SCAN+rVV10": -0.85, "rev-vdW-DF2": -0.53, "optB88-vdW": -0.91, "spread": "0.38 eV (45%)"}, "vibrations": "estimated", "log10_prefactor_per_second_at_250_C": 12.1, "notes_on_the_results": {"doubts": ["By r²SCAN+rVV10 at 250 °C its H could return within a second, so its rate holds only if that H is carried off.", "Its saddle wasn't followed down to the reactants and the products."]}}, "log10_rate_of_the_fastest_reaction_per_site_per_second": {"r²SCAN+rVV10": [4.2, 4.1, 3.7], "rev-vdW-DF2": [3.6, 2.3, 1.3], "optB88-vdW": [4.2, 4.1, 4.0], "spread": [0.6, 1.8, 2.7]}}, "SiO₂": {"note": "These take the layer as given, though r²SCAN+rVV10 doesn't show it to stay at 350 °C.", "cell": "1.45 nm², with 137 atoms in the slab and its layer, 1×1 k-points and a cutoff of 540 eV", "not_searched": ["The clean face's reaction O–H* + Si(OH)(OtBu)₃ → O–Si(OtBu)₃* + H₂O wasn't searched here.", "The clean face's reaction O–H* + Si(OH)(OtBu)₃ → O–Si(OH)(OtBu)₂* + tBuOH wasn't searched here."], "whole_molecule": {"held_by": "hydrogen bonding of its H to the face's O", "shortest_distances_Å": {"its H to the face's O": 1.84}, "height_of_its_Si_above_the_undisturbed_layer's_highest_heavy_atom_Å": 1.2, "bader_charge_of_the_bound_molecule_e": -0.01, "binding_energy_eV": {"r²SCAN+rVV10": -0.93, "rev-vdW-DF2": -0.87, "optB88-vdW": -1.3, "HSE06-D3(BJ)": -1.0, "ωB97M-V": -1.03, "spread": "0.43 eV (46%)"}, "vibrations": "estimated", "desorption": {"log10_prefactor_per_second_at_250_C": 19.7, "log10_rate_constant_per_second": {"r²SCAN+rVV10": [9.9, 11.8, 13.0], "rev-vdW-DF2": [10.7, 12.4, "at once"], "optB88-vdW": [5.5, 8.3, 10.1], "HSE06-D3(BJ)": [9.0, 11.1, 12.4], "ωB97M-V": [8.7, 10.8, 12.2], "spread": [5.2, 4.1, null]}}}, "fastest_reaction_by_r²SCAN+rVV10_at_250_C": {"equation": "OH* + Si(OH)(OtBu)₃ → C₁₂H₂₇O₄Si* + H₂O", "sort": "condensation of its O–H with the face's O–H group", "lengths_at_its_top_Å": {"O–H, parting": 1.29, "Si–O, parting": 1.8, "H–O, forming": 1.14, "Si–O, forming": 1.9}, "barrier_eV": {"r²SCAN+rVV10": 1.55, "rev-vdW-DF2": 1.6, "optB88-vdW": 1.56, "HSE06-D3(BJ)": 1.65, "ωB97M-V": 1.55, "spread": "0.10 eV (6%)"}, "top_eV": {"r²SCAN+rVV10": 0.62, "rev-vdW-DF2": 0.74, "optB88-vdW": 0.27, "HSE06-D3(BJ)": 0.65, "ωB97M-V": 0.52, "spread": "0.47 eV (76%)"}, "reaction_energy_with_the_by_product_in_the_gas_eV": {"r²SCAN+rVV10": 0.35, "rev-vdW-DF2": 0.49, "optB88-vdW": 0.0, "HSE06-D3(BJ)": 0.27, "ωB97M-V": 0.09, "spread": "0.49 eV (140%)"}, "desorption_barrier_of_the_by_product_eV": {"r²SCAN+rVV10": 0.37, "rev-vdW-DF2": 0.24, "optB88-vdW": 0.34, "HSE06-D3(BJ)": 0.19, "ωB97M-V": 0.36, "spread": "0.18 eV (49%)"}, "vibrations": "calculated and estimated", "log10_prefactor_per_second_at_250_C": 12.4}, "log10_rate_of_the_fastest_reaction_per_site_per_second": {"r²SCAN+rVV10": [-10.7, -9.3, -8.3], "rev-vdW-DF2": [-12.0, -10.4, -9.2], "optB88-vdW": [-6.4, -5.8, -5.4], "HSE06-D3(BJ)": [-10.9, -9.5, -8.5], "ωB97M-V": [-9.4, -8.2, -7.4], "spread": [5.6, 4.6, 3.8]}, "other_reactions": [{"equation": "Si(OH)(OtBu)₃ → C₁₂H₂₇O₄Si* + H*, by O–H scission", "r²SCAN+rVV10": {"reaction_energy_eV": -1.0}}, {"equation": "O–[C₃H₉Si]* + Si(OH)(OtBu)₃ → O–Si(OtBu)₃* + [C₃H₉Si]OH, where the inhibitor's group is in square brackets", "doubts": ["Its way in between the inhibitors wasn't followed all the way from the gas, and may have a higher point."], "r²SCAN+rVV10": {"reaction_energy_with_the_by_product_in_the_gas_eV": 0.36}}]}}, "comparison": {"about": "These are calculated steps on ideal slabs, and no forecast of whether or where a film grows, even where the methods agree. A rule that we built on such steps called 22 of 50 published cases of selective deposition rightly (44%), where always saying “no selectivity” gets 25. What follows comes from the same states as the rates above. The precursor's uptake is how often an empty site gains it for at least a second. Where the bound molecule stays that long, every collision is assumed to count, less any that a calculated saddle before that state turns back. Otherwise it's the collisions times the chance of its likeliest reaction that leaves its central atom there. It has a range where a product can fall back or carry that atom off, or where the whole molecule, if it ignored its neighbours, would fill most sites but leaves within a second, as the further step that uses that state up takes a second or no time. Where r²SCAN+rVV10 has a by-product leave within that second, its calculated exit is the further step, and gives no range. By our own criterion the inhibitor stays where a lone molecule takes the layer's form within 100 s at 100 Pa, and then can't return to the gas within a second. A form that loses an H to a metal, or an acidic one to a bare metallic nitride's N or a metal's adsorbed O (whose hop to the metal is assumed), stays instead unless it's over 0.2 eV uphill in free energy, with that H adsorbed or gone as H₂ at 0.1 Pa, and always where we lack the H's energy. The layer is then taken to be complete, unless heat removes one of its molecules, or takes one over the top of a scission on a metal (other than a β hydrogen's), within a second, which may only thin it, and the precursor then has no rate. Nor has it where a form that wouldn't last crosses such a top, or loses one of two fragments other than H, sooner than it returns to the gas. Otherwise, where no form stays the surface is taken to be clean, though a few molecules may still break there, and where only another form does, whose layer wasn't calculated, the precursor has no rate. A layer is full by our own cut-off on what a further molecule gains, and a missing molecule's site is as it was before the inhibitor came. Further bonds, cross-links and reactions of a molecule's leftover ligands are left out, and only a few sorts of loss were searched. A form that has given off a by-product is assumed not to return, though on a hydroxylated oxide it might, by taking a neighbouring OH's proton.", "the_inhibitor's_fate": {"Ru(0001)": {"note": "These leave out a possible way of decomposing, which wasn't searched.", "r²SCAN+rVV10": ["thins or decomposes", "thins or decomposes", "thins or decomposes"], "rev-vdW-DF2": ["thins or decomposes", "thins or decomposes", "thins or decomposes"], "optB88-vdW": ["thins or decomposes", "thins or decomposes", "thins or decomposes"]}, "SiO₂": {"r²SCAN+rVV10": ["stays", "stays", "is thinned by heat"], "rev-vdW-DF2": ["stays", "stays", "is thinned by heat"], "optB88-vdW": ["stays", "stays", "is thinned by heat"], "HSE06-D3(BJ)": ["stays", "stays", "is thinned by heat"], "ωB97M-V": ["stays", "stays", "is thinned by heat"]}}, "log10_of_the_precursor's_uptake_on_Ru(0001)_over_that_on_SiO₂": {"without the inhibitor": {"r²SCAN+rVV10": ["0.0 to 4.1", "4.7 to 6.1", "5.1 to 6.9"], "rev-vdW-DF2": ["0.0 to 5.4", "5.5 to 7.8", "5.8 to 7.7"], "optB88-vdW": [0.0, "0.0 to 3.9", "2.9 to 4.6"], "spread": [5.4, 5.5, 3.1]}}, "at_250_C": {"the inhibitor": "By r²SCAN+rVV10, on Ru(0001) the inhibitor thins or decomposes, and on SiO₂ it stays. On Ru(0001) heat breaks up a better-held molecule of the layer in very roughly 10^-11 s (C₅H₁₄NSi* → CH₂* + C₄H₁₂NSi*, -0.7 eV), though its fragments may rejoin. What that leaves can differ from the calculated gap. On Ru(0001) H₂O removes a better-held molecule of the layer in about 10^1 s (C₅H₁₄NSi* + H₂O → SiMe₃(NMe₂) + OH*, +0.9 eV), which may only thin it, as it's crowded. What that leaves can differ from the calculated gap. On SiO₂ the inhibitor's own barrier is rough, as its top is no saddle. On SiO₂ heat removes a better-held molecule of the layer in very roughly 10^1 s (C₃H₉OSi* + H* → C₃H₁₀OSi, +2.2 eV), but that uses up the acidic H, and so only thins it. What that leaves can differ from the calculated gap. On SiO₂ one more molecule would still lower the free energy, by about 0.5 eV. On SiO₂ our full layer is denser than most measured trimethylsilyl layers on silica, so a real one may block far less. The film's own surface is like SiO₂, so in this model further doses of the inhibitor would fare on the film as they do there.", "without the inhibitor": "By r²SCAN+rVV10, on Ru(0001) the precursor is taken up by reacting (Si(OH)(OtBu)₃ → C₁₂H₂₇O₄Si* + H*, by O–H scission), at about 10^4 s⁻¹. On SiO₂ the precursor is taken up by reacting (Si(OH)(OtBu)₃ → C₁₂H₂₇O₄Si* + H*, by O–H scission, opening one of the face's Si–O bonds), at about 10^-2 s⁻¹, or at about 10^-1 s⁻¹ if that product, which can fall back, is used up at once. Its calculated uptake is at least tenfold faster on Ru(0001) by r²SCAN+rVV10 and rev-vdW-DF2, but left undecided between the two by optB88-vdW. It's over 1 s⁻¹ on both by optB88-vdW."}}, "run_times": {"about": "Measured hours of all the calculations that this pair draws on, most of which other records share. A card is a GPU.", "programs": ["dft", "dft", "PET-MAD-S 1.6.0", "simple-dftd3 1.7"], "r²SCAN+rVV10": {"core_hours": 2304.64}, "rev-vdW-DF2": {"core_hours": 248.36}, "optB88-vdW": {"core_hours": 237.83}, "HSE06-D3(BJ)": {"core_hours": 60.12, "card_hours": 0.13}, "ωB97M-V": {"core_hours": 167.05, "card_hours": 0.24}, "searches, and other runs": {"core_hours": 769.08, "card_hours": 0.33}}}